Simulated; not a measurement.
{"film": "amorphous InGaZnO₄", "defect": "an oxygen vacancy", "method": "Plane-wave PAW DFT in VASP 6.6.1, with the potentials In_d, Ga_d_GW, Zn, O and H, at 450 eV, in a periodic amorphous cell of about 72 metal atoms, made self-consistent at the one k-point (¼, ¼, ¼). Each run begins with a rough one in PBEsol, which in a charged cell gives a BRMIX warning, as it starts from neutral atoms. Every run is a single point at a structure that r²SCAN relaxed in our DFT code, in a cell that a learned potential had quenched. A defect's structure is a minimum from a search about one site. It needn't be the lowest there, nor its charge the stable one. The cell has one defect for about 100 O, and a uniform background cancels any charge. Its O are matched to the perfect film's by the least movement, which also names any vacant site, and a distance from the defect is from the nearest of that site and its H. r²SCAN and LAK are meta-GGAs, and HSE06 is a screened hybrid. A hyperfine coupling, as ESR or ENDOR sees it, is between the cell's one unpaired electron and a nucleus, with the atoms at rest, scalar relativity and no spin–orbit coupling. It has an isotropic (Fermi contact) part and a dipolar one, and its principal values include both. The core's polarisation is included for O, and left out for the metals. The nuclear g-factors are 5.586 for ¹H, −0.758 for ¹⁷O, 1.231 for ¹¹⁵In, 1.344 for ⁶⁹Ga and 0.350 for ⁶⁷Zn, from PySCF's table. An atom's spin is that within its own sphere, so the atoms' spins add up to less than one, and H's small sphere holds only about 37% of a neutral H atom's. The spread is the share of the atoms over which the spin lies, by the participation ratio of their spins' sizes. The pattern's standard deviation is that in field of all the ESR lines together, resolved splittings included, from the couplings of all the cell's In, Ga and H, taken as those isotopes, over all directions, at a g of 2 and in a much greater field. It isn't one line's width, and where one nucleus gives most of it, ESR may see separate lines. In, Ga and Zn count as bonded to O within 2.65, 2.35 and 2.5 Å, and to H within 2.45, 2.2 and 2.25, and H to O within 1.3.", "film's_making": "The film is modelled by 8 cubic, periodic and stoichiometric cells of 168 atoms, with no surface and no hydrogen of their own. A learned potential cooled each from a melt, at 10 K/ps from 1,900 to 700 K, at no pressure. r²SCAN relaxed the cells to zero pressure, though a cube keeps a shear stress of about 1 GPa, and aged them: it put a vacancy (neutral, and +2) or a proton at each O, or a hydride beside each metal atom, relaxed, undid that and relaxed again, and kept any form that was over 0.04 eV lower with no O–O or metal–metal bond. A wider search can still find lower ones. A sputtered or ALD film isn't made so, and its structure may differ.", "known_errors": "Such a form is almost never the stable one, and many sites have none. Of about 2,100, 99% lay over the mean of the two neighbouring charges in HSE06, and a neutral H atom by 1.7 to 3.2 eV. In eight small radicals in r²SCAN, each element's largest principal values were on average within 3% of those of PySCF with all electrons. In another, whose spin lies in a p orbital of O, r²SCAN's isotropic part there was 50% too large, and HSE06's 4%. At a Zn with spin in its d shell, the core's term that is left out can exceed the isotropic coupling. In six defects' cells in r²SCAN, four k-points moved the largest isotropic coupling by at most 3%, though in three the gap closed, so a larger cell, which wasn't tried, might not hold the electron so. LAK's and HSE06's values are at r²SCAN's structure, and would differ at their own. No second code has repeated a film.", "lab_check": "Against the largest principal values at ten nuclei, of interstitial Zn in ZnSe, H in CaF₂, muonium in MgO and the radicals ZnH, GaO and InO, HSE06's median miss was 5%, with eight within 30%, which passes our bars of 15% and three quarters. r²SCAN's was 5%, and LAK's 6%. But the only Ga and In among them, in GaO and InO, were 46 and 68% too small in HSE06, 30 and 44% in r²SCAN, and 10 and 12% in LAK. We found no measured coupling of a vacancy, or in a film.", "series": "Hyperfine couplings: oxygen vacancies in amorphous InGaZnO₄", "cell": {"name": "cell 4, site 162", "atoms_with_no_defect": "In24 Ga24 Zn24 O96", "side_Å": 12.96, "film's_density_g/cm³": 5.84}, "charge": "+1", "metals_about_the_vacant_site_in_the_perfect_film": "InGaZn", "atoms_within_4_Å_of_the_defect_or_described_below,_by_their_numbers_in_this_cell,_xyz_in_Å": "the vacant site: 0.00 0.00 0.00; Zn 56: -0.08 -1.86 0.31; Ga 26: -1.32 -0.15 -1.43; O 78: 1.19 -0.99 1.46; O 95: 1.95 1.11 -1.07; In 6: -0.09 1.41 2.18; Ga 27: 0.59 2.32 -1.13; O 112: -0.78 1.50 -2.06; O 128: 0.94 -1.82 -1.71; O 148: -1.97 -1.59 1.25; In 12: 2.82 0.13 0.73; O 159: 0.29 2.89 0.62; Ga 28: 2.09 -0.41 -2.10; O 157: -2.17 1.40 1.74; O 79: -3.06 0.01 -0.73; O 74: 2.10 1.61 2.04; Ga 41: -3.21 -0.10 1.25; O 86: -1.69 -1.40 -2.74; O 119: -0.42 -0.19 3.55; O 98: -0.92 -3.53 -0.29; O 101: 3.41 -1.02 -0.91; Ga 46: 1.16 -1.29 3.30; In 4: -5.11 0.73 -1.07; In 5: -2.40 2.83 -2.45", "about_this_form": ["In r²SCAN this form's highest filled level lies over the conduction edge or within 0.6 eV of it, so in a larger cell the band may take its electrons."], "electrons": "one more than O²⁻, OH⁻, H⁻ and H₂ need", "spin's_spread": {"r²SCAN": 0.041, "LAK": 0.039, "HSE06": 0.034}, "atom_with_the_most_spin_in_its_sphere": {"r²SCAN": "Ga 26", "LAK": "Ga 26", "HSE06": "Ga 26"}, "nuclei,_which_are_any_H_and_the_atoms_with_the_most_spin_or_contact_density": [{"nucleus": "⁶⁹Ga of atom 26", "neighbours": "O at 1.85, 1.85 and 1.88 Å; nearest metal Zn at 2.69 Å", "from_the_defect_Å": 1.95, "in_the_perfect_film": "O at 1.81, 1.85, 1.86 and 1.87 Å; nearest metal Zn at 2.71 Å", "moved_from_there_Å": 0.27, "spin_in_s,_p_and_d": {"r²SCAN": "0.104 0.112 0.007", "LAK": "0.111 0.116 0.006", "HSE06": "0.111 0.118 0.010"}, "isotropic_coupling_MHz": {"r²SCAN": 2010, "LAK": 2165, "HSE06": 2124}, "principal_values_MHz": {"r²SCAN": [1937, 1938, 2154], "LAK": [2086, 2087, 2323], "HSE06": [2047, 2048, 2278]}}, {"nucleus": "⁶⁷Zn of atom 56", "neighbours": "O at 1.93, 1.97, 2.13 and 2.26 Å; nearest metal Ga at 2.73 Å", "from_the_defect_Å": 1.88, "in_the_perfect_film": "O at 1.97, 1.98, 2.05, 2.25 and 2.29 Å; nearest metal Ga at 2.92 Å", "moved_from_there_Å": 0.19, "spin_in_s,_p_and_d": {"r²SCAN": "0.017 0.026 0.016", "LAK": "0.016 0.027 0.016", "HSE06": "0.020 0.028 0.015"}, "isotropic_coupling_MHz": {"r²SCAN": 73.7, "LAK": 67.9, "HSE06": 82.5}, "principal_values_MHz": {"r²SCAN": [66.6, 67.4, 87.2], "LAK": [60.1, 61.1, 82.6], "HSE06": [75.3, 75.8, 96.4]}}, {"nucleus": "¹⁷O of atom 86", "neighbours_(and_how_many_O_each_metal_has)": "Ga at 1.85 Å (3 O), Zn at 1.93 Å (4 O), In at 2.09 Å (6 O)", "from_the_defect_Å": 3.51, "in_the_perfect_film": "Ga at 1.85 Å (4 O), Zn at 1.93 Å (4 O), In at 2.07 Å (6 O)", "moved_from_there_Å": 0.33, "spin_in_s,_p_and_d": {"r²SCAN": "0.003 0.054 0.000", "LAK": "0.003 0.055 0.000", "HSE06": "0.003 0.055 0.000"}, "isotropic_coupling_MHz": {"r²SCAN": -24.4, "LAK": -27.0, "HSE06": -23.6}, "principal_values_MHz": {"r²SCAN": [-13.0, -13.4, -46.7], "LAK": [-16.2, -16.7, -48.0], "HSE06": [-12.0, -12.5, -46.4]}}, {"nucleus": "¹⁷O of atom 112", "neighbours_(and_how_many_O_each_metal_has)": "Ga at 1.85 Å (4 O), Ga at 1.85 Å (3 O), In at 2.14 Å (5 O)", "from_the_defect_Å": 2.66, "in_the_perfect_film": "Ga at 1.81 Å (4 O), Ga at 1.86 Å (4 O), In at 2.06 Å (5 O)", "moved_from_there_Å": 0.32, "spin_in_s,_p_and_d": {"r²SCAN": "0.006 0.047 0.000", "LAK": "0.006 0.052 0.000", "HSE06": "0.006 0.047 0.000"}, "isotropic_coupling_MHz": {"r²SCAN": -54.1, "LAK": -55.5, "HSE06": -54.7}, "principal_values_MHz": {"r²SCAN": [-44.2, -44.5, -73.7], "LAK": [-45.5, -45.9, -75.2], "HSE06": [-44.3, -45.0, -74.9]}}, {"nucleus": "¹¹⁵In of atom 4", "neighbours": "O at 2.07, 2.10, 2.13, 2.20, 2.28 and 2.62 Å; nearest metal Zn at 3.02 Å", "from_the_defect_Å": 5.27, "in_the_perfect_film": "O at 2.05, 2.11, 2.14, 2.17 and 2.30 Å; nearest metal Zn at 3.07 Å", "moved_from_there_Å": 0.08, "spin_in_s,_p_and_d": {"r²SCAN": "0.005 0.002 0.001", "LAK": "0.005 0.002 0.001", "HSE06": "0.005 0.002 0.001"}, "isotropic_coupling_MHz": {"r²SCAN": 154, "LAK": 128, "HSE06": 132}, "principal_values_MHz": {"r²SCAN": [152, 152, 160], "LAK": [125, 125, 134], "HSE06": [129, 129, 138]}}, {"nucleus": "¹¹⁵In of atom 5", "neighbours": "O at 2.11, 2.11, 2.14, 2.17 and 2.20 Å; nearest metal Ga at 3.07 Å", "from_the_defect_Å": 4.45, "in_the_perfect_film": "O at 2.06, 2.10, 2.11, 2.19 and 2.21 Å; nearest metal Ga at 3.01 Å", "moved_from_there_Å": 0.21, "spin_in_s,_p_and_d": {"r²SCAN": "0.004 0.001 0.001", "LAK": "0.003 0.002 0.001", "HSE06": "0.004 0.002 0.001"}, "isotropic_coupling_MHz": {"r²SCAN": 117, "LAK": 94, "HSE06": 98}, "principal_values_MHz": {"r²SCAN": [115, 115, 122], "LAK": [91, 91, 99], "HSE06": [95, 96, 103]}}], "ESR_pattern's_standard_deviation_mT": {"whole": {"r²SCAN": 84.2, "LAK": 88.8, "HSE06": 87.3}, "without_the_nucleus_that_adds_most": {"r²SCAN": 25.0, "LAK": 19.7, "HSE06": 20.1}}, "run_times": ["r²SCAN single point with spin, and hyperfine couplings, in VASP (167 atoms): 1,951 s on 16 vCPUs (Intel Xeon).", "LAK single point with spin, and hyperfine couplings, in VASP (167 atoms): 2,324 s on 16 vCPUs (Intel Xeon).", "HSE06 single point with spin, and hyperfine couplings, in VASP (167 atoms): 3,199 s on 32 vCPUs (Intel Xeon)."]}